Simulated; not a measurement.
{"formula": "Sr2BiPtO6", "space_group": "C2/m", "property": "magnetic ground state among collinear orders", "method": {"name": "r²SCAN", "program": "dft", "known_error": "On insulators without a U in our tests, it told rightly whether a magnet has a net moment or is an antiferromagnet in 124 of 135, missed measured ordered moments by 0.4 μB on average, and gave an order to 9 of 22 that really have none. Its competing phases and elements may have used any of our builds. Put on one zero, their energies agreed within 0.13 meV per atom in nine of ten, but about one magnetic run in fifty ended in another state."}, "notes": ["The moments are spins alone, and a site's is that within a sphere whose radius is about 0.4 of its atom's shortest bond.", "A label such as O2 counts that element's sites, in the structure's order.", "The values with spin–orbit coupling rest on a further run, with no atom moved and the spins started along c. All the others leave it out.", "With spin–orbit coupling a gap in r²SCAN is usually too narrow, so it needn't be nearer the real one than the gap without.", "The magnetic orders were compared without spin–orbit coupling, which is strong on Pt, and can change which is lowest."], "caution": "Some of these results are doubtful; see the notes after them.", "values": {"magnetic_order": "antiferromagnetic", "kind_of_order_is_decided_in_this_method": true, "net_moment_μB_per_formula_unit": 0.0, "site_moments_μB": {"Pt": [0.4, -0.4], "O2": [0.08, -0.08]}, "with_spin_orbit": {"sizes_of_spin_moments_μB": {"Pt": 0.35}}, "without_it_on_the_same_k_points": {"sizes_of_spin_moments_μB": {"Pt": 0.4}}, "list_of_orders": [{"order": "the ground state's order (spins opposed in all of the Pt–Pt pairs at 5.00 Å, all at 5.57 Å and half at 6.35 Å)", "energy_meV_per_magnetic_atom": -25}, {"order": "spins opposed in none of the Pt–Pt pairs at 5.00 Å, all at 5.57 Å and half at 6.35 Å", "energy_meV_per_magnetic_atom": -25}, {"order": "spins opposed in all of the Pt–Pt pairs at 5.00 Å, none at 5.57 Å and none at 6.35 Å", "energy_meV_per_magnetic_atom": -0.8}, {"order": "spins opposed in none of the Pt–Pt pairs at 5.00 Å, none at 5.57 Å and all at 6.35 Å", "energy_meV_per_magnetic_atom": -0.7}, {"order": "parallel spins", "energy_meV_per_magnetic_atom": 0}]}, "structure": {"cell": {"a": 11.407, "b": 5.572, "c": 5.001, "beta": 109.95}, "sites": [["Sr", "4i", 0.2662, 0, 0.7908], ["Bi", "2a", 0, 0, 0], ["Pt", "2d", 0, 0.5, 0.5], ["O", "4i", 0.1816, 0, 0.2711], ["O", "8j", 0.0794, 0.2601, 0.7868]], "relaxed_in": "r²SCAN", "starting_structure": "a calculated one from the Alexandria database"}, "ground_state": {"method": "r²SCAN", "program": "dft", "energy_above_hull_meV_per_atom": 61}, "notes_on_the_results": {"notes": ["By their coarse meshes of k-points, the list's energies can be several meV off.", "Spins are opposed in all of the Pt–Pt pairs at 5.00 Å and in all at 5.57 Å. The spins form alternating (1 1 −1) layers, 3.7 Å apart.", "This is the lowest state found from seven collinear starts. The list's distances and energies, per Pt, are from rougher runs with fewer k-points, on the structure relaxed from parallel spins. With the full k-points, and relaxed only where that promised a gain, this state lies 25 meV per Pt below parallel spins. Relaxing this order promised next to no gain, so its structure is the one to which the parallel start relaxed. The list leaves out further states, from −0.2 up.", "Without a U, the gap in r²SCAN of a compound with moments on an open d shell can be several times too narrow."]}}